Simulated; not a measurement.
{"formula": "RbPaAs2", "space_group": "R-3m", "property": "electric field gradients and quadrupole couplings", "method": {"name": "r²SCAN+rVV10", "program": "dft", "known_error": "In our tests on 74 crystals, 83 quadrupole couplings of various elements lay typically 10% from the measured ones, and within 25% four times in five, though small ones can be far off."}, "notes": ["The gradients are for atoms at rest. Vzz is the tensor's principal value of largest size. A coupling is the size of eQVzz/h, for the isotope's tabulated quadrupole moment Q (Stone, IAEA, INDC(NDS)-0833, 2021). The gradients are calculated with harder PAW data than usual, which can change the gradients at elements other than Pa by about a tenth.", "Spin–orbit coupling is left out, which can move the gradients at and beside Pa. In our tests it moved some heavy elements' by next to nothing, and Bi's in Bi₂Se₃ by over half.", "The remaining notes are on the crystal's structure and ground state.", "Few compounds of Pa have been made, so a missing competing phase is likelier than usual.", "The gap in r²SCAN+rVV10 is typically 20 to 30% too narrow, by our tests."], "structure": {"cell": {"a": 4.267, "c": 23.606}, "sites": [["Rb", "3a", 0, 0, 0], ["Pa", "3b", 0, 0, 0.5], ["As", "6c", 0, 0, 0.2272]], "relaxed_in": "r²SCAN+rVV10", "starting_structure": "a calculated one from the Alexandria database"}, "values": {"sites": {"Rb": {"Vzz_1e21_V_per_m2": -5.9, "asymmetry": 0.0, "isotope": "87Rb", "quadrupole_coupling_size_MHz": 19.1, "highest_NQR_line_MHz": 9.53}, "Pa": {"Vzz_1e21_V_per_m2": 23.4, "asymmetry": 0.0, "Vzz_axis": "along c"}, "As": {"Vzz_1e21_V_per_m2": 4.48, "asymmetry": 0.0, "isotope": "75As", "quadrupole_coupling_size_MHz": 33.7, "highest_NQR_line_MHz": 16.8}}}, "ground_state": {"method": "r²SCAN+rVV10", "program": "dft", "energy_above_hull_meV_per_atom": 0, "magnetic_order": "none"}, "run_times": {"this_property": ["r²SCAN+rVV10 single point with electric field gradients (4 atoms, 392 k-points, 800 eV cutoff): 98 s on 4 vCPUs (Intel Xeon)."]}}